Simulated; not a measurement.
{"formula": "KLiInF5", "space_group": "C2/c", "property": "electric field gradients and quadrupole couplings", "method": {"name": "r²SCAN", "program": "dft", "known_error": "In our tests on 74 crystals, 83 quadrupole couplings of various elements lay typically 10% from the measured ones, and within 25% four times in five, though small ones can be far off."}, "notes": ["The gradients are for atoms at rest. Vzz is the tensor's principal value of largest size. A coupling is the size of eQVzz/h, for the isotope's tabulated quadrupole moment Q (Stone, IAEA, INDC(NDS)-0833, 2021). A site's number counts its element's sites in the structure's order.", "Spin–orbit coupling is left out, which can move the gradients at and beside In. In our tests it moved some heavy elements' by next to nothing, and Bi's in Bi₂Se₃ by over half.", "The remaining notes are on the crystal's structure and ground state.", "The gap of a halide in r²SCAN is typically 25 to 35% too narrow, by our tests."], "structure": {"cell": {"a": 7.118, "b": 9.656, "c": 7.87, "beta": 113.64}, "sites": [["K", "4e", 0, 0.34, 0.25], ["Li", "4e", 0, 0.6888, 0.25], ["In", "4a", 0, 0, 0], ["F", "4e", 0, 0.073, 0.25], ["F", "8f", 0.096, 0.196, 0.6084], ["F", "8f", 0.1991, 0.4343, 0.9104]], "relaxed_in": "r²SCAN", "starting_structure": "a calculated one from the Alexandria database"}, "values": {"sites": {"K": {"Vzz_1e21_V_per_m2": 3.15, "asymmetry": 0.15, "isotope": "39K", "quadrupole_coupling_size_MHz": 4.6, "highest_NQR_line_MHz": 2.31}, "Li": {"Vzz_1e21_V_per_m2": 0.033, "asymmetry": 0.34, "isotope": "7Li", "quadrupole_coupling_size_MHz": 0.031, "highest_NQR_line_MHz": 0.016}, "In": {"Vzz_1e21_V_per_m2": 5.69, "asymmetry": 0.37, "Vzz_axis": "towards a neighbouring F", "isotope": "115In", "quadrupole_coupling_size_MHz": 106, "highest_NQR_line_MHz": 17.5}, "F1": {"Vzz_1e21_V_per_m2": 9.72, "asymmetry": 0.33}, "F2": {"Vzz_1e21_V_per_m2": 7.66, "asymmetry": 0.11}, "F3": {"Vzz_1e21_V_per_m2": 8.29, "asymmetry": 0.09}}}, "ground_state": {"method": "r²SCAN", "program": "dft", "energy_above_hull_meV_per_atom": 13, "magnetic_order": "none"}, "notes_on_the_results": {"notes": ["By Löwdin's projections, In's p orbital along the axis of Vzz holds 0.32 electrons, and the two across it 0.33 each on average. These counts move charge from anions to cations, so they compare only between sites with like neighbours, and to about 0.03 electron. In our tests an imbalance of under 0.2 electron followed the gradient poorly."]}, "run_times": {"this_property": ["r²SCAN single point with electric field gradients (16 atoms, 160 k-points): 10 s on 16 vCPUs (Intel Xeon).", "r²SCAN single point (16 atoms, 160 k-points): 11 s on 16 vCPUs (Intel Xeon).", "Together these used 5.6 vCPU-minutes."]}}